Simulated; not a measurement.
{"formula": "Na3NdSc2Te6", "space_group": "C2/m", "property": "point defect", "of": {"defect": "Te vacancy", "site": ["Te", "8j", 0.2468, 0.1761, 0.2702]}, "method": {"name": "r²SCAN+rVV10 supercell at one k-point, searched from several starting structures in PBEsol, corrected for its size, and set against HSE06's band edges", "program": "VASP 6.6.1, with our DFT code for the band edges and the permittivity, and pydefect 0.10.1 for the correction", "known_error": "Seven anion vacancies' levels were 0.6 eV from measured ones on average; formation energies were 0.5 eV off for Schottky and Frenkel pairs, nearly all in halides, and a like calculation of neutral oxygen vacancies was 0.8 eV off."}, "notes": ["Charges from +2 to 0 were calculated, in a supercell of 48 atoms whose images lie 11.7 Å apart. There, at one mean-value k-point, away from Γ, VASP relaxed seven defect structures with PBEsol, and then, with r²SCAN+rVV10, the best at each charge that the defect held. A relaxation stops, often at its first step in the second functional, once it is predicted to gain under 4 meV more in the first or 8 meV in the second, and that gain is counted. One that runs out of steps may have up to 50 meV left. The size correction (after Kumagai and Oba) uses a static permittivity of 10.4 to 19.8 by axis. Of two sites it is on the one that is lowest at a charge of +2, by 0.09 eV in PBEsol. Its other charges were started only there, and on another site its levels may differ.", "The remaining notes are on the crystal's structure and ground state.", "Nd is calculated as trivalent, with its 4f electrons held in the core, so their moment and levels are left out. Its PAW file is pslibrary's, regenerated with an added f projector that was set by agreement with VASP.", "Without spin–orbit coupling, a narrow gap in r²SCAN+rVV10 of a compound of Sb, Te, Hg or Tl can be too wide as well as too narrow.", "With spin–orbit coupling a gap in r²SCAN+rVV10 is usually too narrow, so it needn't be nearer the real one than the gap without.", "The ground state's values with spin–orbit coupling are our DFT code's without it, plus the changes that VASP finds in r²SCAN, since our DFT code can't add it with our PAW files that hold 4f electrons in the core."], "caution": "Some of these results are doubtful; see the notes after them.", "values": {"host_band_gap_eV": 1.52, "stable_charges": [2, 1, 0], "further_charges_may_be_stable": true, "transition_levels": [{"charges": "+2/+1", "above_valence_band_eV": 1.4, "below_conduction_band_eV": 0.12, "kind": "shallow donor"}, {"charges": "+1/0", "above_valence_band_eV": 1.49, "below_conduction_band_eV": 0.03, "kind": "shallow donor"}], "formation_energy_with_fermi_level_at_valence_band_top_eV": {"+2": -0.93, "+1": 0.47, "0": 1.96}, "formation_energy_with_fermi_level_in_mid_gap_eV": 0.59, "growth_for_these_energies": {"favours_the_defect": "most", "chemical_potentials_from_elements_at_0_K_eV": {"Te": -2.4}, "in_equilibrium_with": ["the phases into which the crystal would decompose, in its place", "solid NaNdTe₂ (structure by analogy)", "solid Na₂Te from the Materials Project", "solid Na₃Nd₅Te₈ from Alexandria"]}, "opposite_growth": {"chemical_potentials_from_elements_at_0_K_eV": {"Te": -0.06}, "in_equilibrium_with": ["the phases into which the crystal would decompose, in its place", "solid NaNdTe₂ (structure by analogy)", "solid NaTe₃ from the Materials Project", "solid NdTe₃ from the Materials Project"], "adds_to_formation_energy_eV": 2.34}}, "structure": {"cell": {"a": 7.481, "b": 12.965, "c": 7.824, "beta": 108.7}, "sites": [["Na", "2a", 0, 0, 0], ["Na", "4g", 0, 0.3402, 0], ["Nd", "2d", 0, 0.5, 0.5], ["Sc", "4h", 0, 0.1679, 0.5], ["Te", "4i", 0.2237, 0, 0.7283], ["Te", "8j", 0.2468, 0.1761, 0.2702]], "relaxed_in": "r²SCAN+rVV10", "starting_structure": "a calculated one from the Alexandria database"}, "ground_state": {"method": "r²SCAN+rVV10", "program": "our DFT code", "energy_above_hull_meV_per_atom": 12, "magnetic_order_without_4f_moments": "none"}, "notes_on_the_results": {"notes": ["Aligned by the mean electrostatic potential, HSE06's valence-band top lies 0.20 eV below r²SCAN+rVV10's, and its conduction-band bottom 0.22 eV above r²SCAN+rVV10's, whose gap is 1.10 eV with the supercell's settings. These values leave out spin–orbit coupling, which narrows the ground state's gap by 0.28 eV. The 4f electrons of Nd are held in the core, so any band edge, level or trapping that they would bring is left out. Unless it is said below, a deep level stays put while those edges move, so its depth changes by that edge's shift.", "The level (+2/+1) is shallow: no deeper state of its electron was found by a search that began in PBEsol, and a hydrogen-like model with a calculated band mass of 0.55 free-electron masses binds it by roughly 0.12 eV. The level (+1/0) is shallow: no deeper state of its electron was found by a search that began in PBEsol, and a hydrogen-like model with a calculated band mass of 0.55 free-electron masses binds it by roughly 0.03 eV.", "At a charge of +2, its 2 nearest Sc (at first 2.96 Å away) move about 0.4 Å outwards, its nearest Nd (at first 3.14 Å away) moves about 0.25 Å outwards, and its 3 nearest Na (at first 3.15 to 3.27 Å away) move about 0.2 Å outwards.", "These energies put the crystal 12 meV per atom above its competing phases of other formulas, which is within the functional's error, so it is taken as level with them, which narrows the chemical potentials' range or fixes them.", "No run was made at a negative charge, since the search stops where PBEsol shows no level of the defect's own for more electrons, so such a state isn't ruled out.", "With the Fermi level less than 0.46 eV above the valence-band top its energy is below zero, so it would form until it had pushed the Fermi level back.", "The remaining notes are on the crystal's structure and ground state.", "The ground state's band edges weren't searched for again with spin–orbit coupling, so its gap with that may be too wide."]}, "run_times": {"this_property": ["Our DFT code, r²SCAN single point, 2 runs (12 atoms): 13 s (3×3×3 k-mesh) and 31 s (108 k-points) on 4 vCPUs (Intel Xeon).", "Our DFT code, r²SCAN single point with band energies (12 atoms, 3×3×3 k-mesh, bands at 69 k-points): 12 s on 16 vCPUs (Intel Xeon).", "Our DFT code, r²SCAN single point with band energies, 3 runs (12 atoms): from 18 s (3×3×3 k-mesh, bands at 15 k-points) to 25 s (3×3×3 k-mesh, bands at 32 k-points) on 4 vCPUs (Intel Xeon), summing to 62 s.", "Our DFT code, HSE06 single point with band energies (12 atoms, 45 k-points, bands at 4 k-points): 3.9 min on 16 vCPUs (Intel Xeon).", "Our DFT code, r²SCAN DFPT Γ-point phonons, permittivity and Born charges with their ground state (12 atoms, 45 k-points, 96-point k-mesh for the field's response in a reduced basis): 13 min on 16 vCPUs (AMD EPYC).", "Our DFT code, r²SCAN DFPT permittivity and Born charges with their ground state (12 atoms, 180 k-points, 640-point k-mesh for the field's response in a reduced basis): 23 min on 16 vCPUs (Intel Xeon).", "pydefect, finite-size charge corrections, 5 runs: 2 to 3 s each on 4 vCPUs (AMD EPYC), summing to 13 s.", "Its runs, timed or not, include those on the perfect crystal, and any on an element, but not those behind its hull of competing phases."]}}